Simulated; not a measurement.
{"material": "monolayer GaTe on Pd(111)", "family": "contacts to monolayer semiconductors", "design": {"channel": "GaTe", "contact": "Pd", "face": null}, "system": "monolayer GaTe on Pd(111)", "channel": "GaTe", "contact": "Pd", "contact_structure": "fcc", "contact_face": "(111)", "method": "One unstrained sheet on a slab of the contact, relaxed in r²SCAN+rVV10 by our DFT code, with 0.1 eV of Gaussian smearing, from a structure that the learned potential PET-MAD had chosen and relaxed. The free sheet's HSE06 band edges, with spin–orbit shifts from r²SCAN in VASP, are placed by the electrostatic potential at the sheet's innermost atoms. The values are the cells' weighted mean.", "check_against_measurements": {"summary": "Against published spectra of 18 monolayers on clean conductors (such as those of Bruix et al.), hole barriers were 0.20 eV off (root mean square, and 0.64 at worst), and the change from one channel to another 0.13 eV off, while three monolayer transistors' electron barriers (Xing et al. and Liu et al.) were 0.16 to 0.63 eV under the calculated ones. The change from one contact to another is much less sure: in those spectra it was 0.23 eV off, no better than predicting no change (0.20), and in devices, mostly of thicker flakes that were calculated as one sheet, it was 0.34 eV off against 0.42, a gain that rests on one laboratory's series, with only 5 of 14 large calculated changes measured at half their size or more. One more measured contact gave no result, as its relaxation didn't settle. A later comparison, with one spectrum each of MoSSe, WSSe, PtTe₂, phosphorene, arsenene and PbI₂ (such as that of Sakano et al.), was worse: their hole barriers were 0.38 eV off (0.73 for phosphorene), and a change of channel 0.41 eV, against 0.73 for predicting none. Beyond those, only the dichalcogenides of Mo and W, PtSe₂, InSe and GaSe were compared. The other properties, the metallic compounds and most of the other contacts weren't.", "properties": {"electron barrier": {"bar": "missed, with an error of 0.23 eV in a change of contact in spectra, against 0.20 for predicting no change, though it met the bar in devices and, over all the spectra, for a change of channel", "least_change_taken_as_resolved": "0.45 eV"}, "hole barrier": {"bar": "missed, with an error of 0.23 eV in a change of contact in spectra, against 0.20 for predicting no change, though it met the bar in devices and, over all the spectra, for a change of channel", "least_change_taken_as_resolved": "0.45 eV"}}, "failed": {"a barrier's change between two contacts, against spectra": "an error in a change of 0.23 eV, against a bar of 0.40 and 0.20 for predicting no change, though it beat that against devices"}}, "limits": "This is an ideal, clean and static contact to an undoped sheet, unlike a metal that is evaporated straight onto one. The free sheet's edges are moved rigidly, which leaves out the contact's screening of the gap and the mixing of their states. Barriers read from transistors can be far lower. Only pure Fe, Co and Ni have spin, and no charge density wave is looked for, though a contact's free top layer can relax into one. The sheet can shift one thin slab's work function by up to about 0.3 eV.", "caution": "Some of these results are doubtful; see the notes after them.", "definitions": "The electron barrier is the sheet's conduction edge less the Fermi level, and the hole barrier the Fermi level less its valence edge. The spacing is between the two facing planes of atoms. The work of separation parts the two without letting either relax.", "free_sheet": {"structure": "GaSe type", "lattice_A": [4.064, 4.064], "ionisation_energy_eV": 5.626, "electron_affinity_eV": 3.504}, "values": {"electron_barrier_eV": 0.962, "hole_barrier_eV": 1.16, "work_function_of_slab_underside_eV": 5.371, "vacuum_level_change_on_adding_sheet_eV": -0.899, "rigid_work_of_separation_J_per_m2": 1.451, "spacing_between_outer_planes_A": 2.352}, "cells": [{"contact_thickness": "4 planes", "contact_strains": [-0.0149, -0.0149], "area_A2": 57.21, "weight": 0.5, "values": {"electron_barrier_eV": 0.988, "hole_barrier_eV": 1.134, "work_function_of_slab_underside_eV": 5.383, "vacuum_level_change_on_adding_sheet_eV": -0.884, "rigid_work_of_separation_J_per_m2": 1.447, "spacing_between_outer_planes_A": 2.351}, "largest_force_eV_per_A": 0.016, "structure_from_learned_potential": {"cell_A": [[8.128, 0.0, 0.0], [-4.064, 7.039, 0.0], [0.0, 0.0, 28.311]], "symbols": ["Ga", "Ga", "Te", "Te", "Ga", "Ga", "Te", "Te", "Ga", "Ga", "Te", "Te", "Ga", "Ga", "Te", "Te", "Pd", "Pd", "Pd", "Pd", "Pd", "Pd", "Pd", "Pd", "Pd", "Pd", "Pd", "Pd", "Pd", "Pd", "Pd", "Pd", "Pd", "Pd", "Pd", "Pd", "Pd", "Pd", "Pd", "Pd", "Pd", "Pd", "Pd", "Pd", "Pd", "Pd", "Pd", "Pd", "Pd", "Pd", "Pd", "Pd"], "positions_A": [[4.044, 2.369, 19.982], [4.057, 2.352, 17.524], [4.049, 4.7, 21.311], [4.063, 4.699, 16.229], [2.043, 5.903, 20.023], [2.076, 5.898, 17.584], [2.0, 8.241, 21.311], [2.026, 8.218, 16.228], [8.11, 2.335, 20.027], [8.119, 2.293, 17.588], [8.118, 4.71, 21.254], [8.122, 4.696, 16.427], [6.06, 5.896, 20.03], [6.043, 5.897, 17.591], [6.092, 8.237, 21.311], [6.089, 8.214, 16.233], [5.413, -0.002, 13.912], [4.065, 2.347, 13.897], [2.715, -0.001, 13.918], [2.704, 4.69, 13.915], [1.356, 2.353, 13.916], [0.001, 0.0, 13.912], [-0.0, 4.695, 13.879], [6.774, 2.353, 13.914], [5.424, 4.69, 13.917], [2.709, 6.257, 11.596], [5.418, 1.564, 11.596], [0.0, 6.257, 11.596], [4.064, 3.91, 11.596], [2.709, 1.564, 11.596], [-2.709, 6.257, 11.596], [1.355, 3.91, 11.596], [0.0, 1.564, 11.596], [-1.355, 3.91, 11.596], [4.064, 5.475, 9.308], [6.773, 0.782, 9.308], [1.355, 5.475, 9.308], [5.418, 3.128, 9.308], [4.064, 0.782, 9.308], [-1.355, 5.475, 9.308], [2.709, 3.128, 9.308], [1.355, 0.782, 9.308], [0.0, 3.128, 9.308], [-2.709, 4.692, 7.0], [-4.064, 7.039, 7.0], [2.709, 4.692, 7.0], [-1.355, 2.346, 7.0], [5.418, 0.0, 7.0], [0.0, 4.692, 7.0], [4.064, 2.346, 7.0], [2.709, 0.0, 7.0], [1.355, 2.346, 7.0]]}, "structure_after_dft": {"cell_A": [[8.128, 0.0, 0.0], [-4.064, 7.039, 0.0], [0.0, 0.0, 28.311]], "symbols": ["Ga", "Ga", "Te", "Te", "Ga", "Ga", "Te", "Te", "Ga", "Ga", "Te", "Te", "Ga", "Ga", "Te", "Te", "Pd", "Pd", "Pd", "Pd", "Pd", "Pd", "Pd", "Pd", "Pd", "Pd", "Pd", "Pd", "Pd", "Pd", "Pd", "Pd", "Pd", "Pd", "Pd", "Pd", "Pd", "Pd", "Pd", "Pd", "Pd", "Pd", "Pd", "Pd", "Pd", "Pd", "Pd", "Pd", "Pd", "Pd", "Pd", "Pd"], "positions_A": [[4.051, 2.358, 19.967], [4.056, 2.36, 17.505], [4.052, 4.686, 21.285], [4.057, 4.715, 16.2], [2.042, 5.89, 20.024], [2.076, 5.908, 17.582], [2.003, 8.232, 21.284], [2.03, 8.22, 16.201], [8.115, 2.331, 20.022], [8.121, 2.297, 17.58], [8.116, 4.703, 21.239], [8.121, 4.704, 16.407], [6.062, 5.889, 20.023], [6.038, 5.907, 17.581], [6.099, 8.232, 21.284], [6.083, 8.219, 16.2], [5.411, -0.003, 13.904], [4.063, 2.346, 13.888], [2.715, -0.002, 13.905], [2.702, 4.687, 13.903], [1.355, 2.353, 13.902], [-0.001, -0.001, 13.931], [-0.001, 4.692, 13.869], [6.771, 2.353, 13.903], [5.423, 4.687, 13.904], [2.709, 6.257, 11.593], [5.418, 1.564, 11.593], [0.0, 6.257, 11.593], [4.064, 3.91, 11.593], [2.709, 1.564, 11.593], [-2.709, 6.257, 11.593], [1.355, 3.91, 11.593], [0.0, 1.564, 11.593], [-1.355, 3.91, 11.593], [4.064, 5.475, 9.316], [6.773, 0.782, 9.316], [1.355, 5.475, 9.316], [5.418, 3.128, 9.316], [4.064, 0.782, 9.316], [-1.355, 5.475, 9.316], [2.709, 3.128, 9.316], [1.355, 0.782, 9.316], [0.0, 3.128, 9.316], [-2.709, 4.692, 7.024], [-4.064, 7.039, 7.024], [2.709, 4.692, 7.024], [-1.355, 2.346, 7.024], [5.418, 0.0, 7.024], [0.0, 4.692, 7.024], [4.064, 2.346, 7.024], [2.709, 0.0, 7.024], [1.355, 2.346, 7.024]]}}, {"contact_thickness": "5 planes", "contact_strains": [-0.0149, -0.0149], "area_A2": 57.21, "weight": 0.5, "values": {"electron_barrier_eV": 0.936, "hole_barrier_eV": 1.187, "work_function_of_slab_underside_eV": 5.358, "vacuum_level_change_on_adding_sheet_eV": -0.913, "rigid_work_of_separation_J_per_m2": 1.456, "spacing_between_outer_planes_A": 2.354}, "largest_force_eV_per_A": 0.016, "structure_from_learned_potential": {"cell_A": [[8.128, 0.0, 0.0], [-4.064, 7.039, 0.0], [0.0, 0.0, 30.605]], "symbols": ["Ga", "Ga", "Te", "Te", "Ga", "Ga", "Te", "Te", "Ga", "Ga", "Te", "Te", "Ga", "Ga", "Te", "Te", "Pd", "Pd", "Pd", "Pd", "Pd", "Pd", "Pd", "Pd", "Pd", "Pd", "Pd", "Pd", "Pd", "Pd", "Pd", "Pd", "Pd", "Pd", "Pd", "Pd", "Pd", "Pd", "Pd", "Pd", "Pd", "Pd", "Pd", "Pd", "Pd", "Pd", "Pd", "Pd", "Pd", "Pd", "Pd", "Pd", "Pd", "Pd", "Pd", "Pd", "Pd", "Pd", "Pd", "Pd", "Pd"], "positions_A": [[2.033, 5.9, 22.318], [2.067, 5.901, 19.878], [1.994, 8.238, 23.605], [2.012, 8.22, 18.522], [-0.026, 9.403, 22.275], [-0.02, 9.395, 19.818], [-0.026, 11.733, 23.604], [-0.013, 11.741, 18.518], [6.044, 5.895, 22.319], [6.027, 5.902, 19.88], [6.083, 8.234, 23.602], [6.077, 8.218, 18.522], [4.039, 9.374, 22.318], [4.043, 9.334, 19.878], [4.04, 11.749, 23.544], [4.047, 11.74, 18.723], [5.413, -0.002, 16.206], [4.065, 2.348, 16.189], [2.715, -0.001, 16.21], [2.703, 4.69, 16.205], [1.355, 2.354, 16.205], [0.001, -0.001, 16.205], [-0.002, 4.695, 16.175], [6.774, 2.352, 16.211], [5.424, 4.69, 16.21], [2.709, 6.257, 13.887], [5.418, 1.564, 13.887], [0.0, 6.257, 13.887], [4.064, 3.91, 13.887], [2.709, 1.564, 13.887], [-2.709, 6.257, 13.887], [1.355, 3.91, 13.887], [0.0, 1.564, 13.887], [-1.355, 3.91, 13.887], [4.064, 5.475, 11.595], [6.773, 0.782, 11.595], [1.355, 5.475, 11.595], [5.418, 3.128, 11.595], [4.064, 0.782, 11.595], [-1.355, 5.475, 11.595], [2.709, 3.128, 11.595], [1.355, 0.782, 11.595], [0.0, 3.128, 11.595], [-2.709, 4.692, 9.309], [-4.064, 7.039, 9.309], [2.709, 4.692, 9.309], [-1.355, 2.346, 9.309], [5.418, 0.0, 9.309], [0.0, 4.692, 9.309], [4.064, 2.346, 9.309], [2.709, 0.0, 9.309], [1.355, 2.346, 9.309], [-1.355, 3.91, 7.0], [-2.709, 6.257, 7.0], [4.064, 3.91, 7.0], [0.0, 1.564, 7.0], [2.709, 6.257, 7.0], [1.355, 3.91, 7.0], [5.418, 1.564, 7.0], [0.0, 6.257, 7.0], [2.709, 1.564, 7.0]]}, "structure_after_dft": {"cell_A": [[8.128, 0.0, 0.0], [-4.064, 7.039, 0.0], [0.0, 0.0, 30.605]], "symbols": ["Ga", "Ga", "Te", "Te", "Ga", "Ga", "Te", "Te", "Ga", "Ga", "Te", "Te", "Ga", "Ga", "Te", "Te", "Pd", "Pd", "Pd", "Pd", "Pd", "Pd", "Pd", "Pd", "Pd", "Pd", "Pd", "Pd", "Pd", "Pd", "Pd", "Pd", "Pd", "Pd", "Pd", "Pd", "Pd", "Pd", "Pd", "Pd", "Pd", "Pd", "Pd", "Pd", "Pd", "Pd", "Pd", "Pd", "Pd", "Pd", "Pd", "Pd", "Pd", "Pd", "Pd", "Pd", "Pd", "Pd", "Pd", "Pd", "Pd"], "positions_A": [[2.031, 5.889, 22.306], [2.067, 5.907, 19.865], [1.993, 8.233, 23.564], [2.02, 8.221, 18.489], [-0.023, 9.397, 22.245], [-0.02, 9.399, 19.784], [-0.022, 11.723, 23.565], [-0.014, 11.755, 18.487], [6.054, 5.888, 22.307], [6.032, 5.905, 19.866], [6.09, 8.232, 23.566], [6.072, 8.217, 18.487], [4.042, 9.372, 22.305], [4.047, 9.338, 19.864], [4.043, 11.742, 23.526], [4.05, 11.742, 18.694], [5.411, -0.0, 16.189], [4.062, 2.346, 16.169], [2.713, -0.0, 16.191], [2.704, 4.687, 16.186], [1.355, 2.352, 16.186], [-0.002, -0.0, 16.22], [-0.003, 4.693, 16.153], [6.768, 2.351, 16.188], [5.419, 4.687, 16.19], [2.709, 6.257, 13.88], [5.418, 1.564, 13.88], [0.0, 6.257, 13.88], [4.064, 3.91, 13.88], [2.709, 1.564, 13.88], [-2.709, 6.257, 13.88], [1.355, 3.91, 13.88], [0.0, 1.564, 13.88], [-1.355, 3.91, 13.88], [4.064, 5.475, 11.599], [6.773, 0.782, 11.599], [1.355, 5.475, 11.599], [5.418, 3.128, 11.599], [4.064, 0.782, 11.599], [-1.355, 5.475, 11.599], [2.709, 3.128, 11.599], [1.355, 0.782, 11.599], [0.0, 3.128, 11.599], [-2.709, 4.692, 9.323], [-4.064, 7.039, 9.323], [2.709, 4.692, 9.323], [-1.355, 2.346, 9.323], [5.418, 0.0, 9.323], [0.0, 4.692, 9.323], [4.064, 2.346, 9.323], [2.709, 0.0, 9.323], [1.355, 2.346, 9.323], [-1.355, 3.91, 7.038], [-2.709, 6.257, 7.038], [4.064, 3.91, 7.038], [0.0, 1.564, 7.038], [2.709, 6.257, 7.038], [1.355, 3.91, 7.038], [5.418, 1.564, 7.038], [0.0, 6.257, 7.038], [2.709, 1.564, 7.038]]}}], "notes_on_the_results": {"notes": ["the sheet is chemically bound, by over 1 J/m², so mixed states may lie in its gap, and the barriers only say where the free sheet's edges would lie"]}, "run_times": ["starting structure from the learned potential PET-MAD, 2 runs (52 to 61 atoms): 51 to 57 s each on 16 vCPUs (AMD EPYC).", "r²SCAN+rVV10 relaxation in our DFT code, 2 runs (52 to 61 atoms): 312 to 615 s each on 16 vCPUs (Intel Xeon).", "r²SCAN+rVV10 single point in our DFT code, 2 runs (52 to 61 atoms): 208 to 415 s each on 16 vCPUs (AMD EPYC, Intel Xeon).", "r²SCAN+rVV10 single points on the whole and its two parts in our DFT code, 2 runs (52 to 61 atoms): 127 to 188 s each on 16 vCPUs (AMD EPYC)."]}